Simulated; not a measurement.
{"formula": "CuScS2", "space_group": "P3m1", "property": "point defect", "of": {"defect": "interstitial Sc"}, "method": {"name": "r²SCAN supercell at one k-point, searched from several starting structures in PBEsol, corrected for its size, and set against HSE06's band edges", "program": "VASP 6.6.1, with our DFT code for the band edges and the permittivity, and pydefect 0.10.1 for the correction", "known_error": "This sort of defect wasn't checked systematically, but donors' levels deeper than 0.1 eV were 0.4 eV from measured ones on average, and anion vacancies' 0.6 eV; formation energies were 0.5 eV off for Schottky and Frenkel pairs, nearly all in halides, and a like calculation of neutral oxygen vacancies was 0.8 eV off."}, "notes": ["Charges from +3 to +1 were calculated, in a supercell of 48 atoms whose images lie 9.6 Å apart. There, at one mean-value k-point, away from Γ, VASP relaxed ten defect structures with PBEsol, and then, with r²SCAN, the best at each charge that the defect held. A relaxation stops, often at its first step in the second functional, once it is predicted to gain under 4 meV more in the first or 8 meV in the second, and that gain is counted. One that runs out of steps may have up to 50 meV left. The size correction (after Kumagai and Oba) uses a static permittivity of 12 to 21 by axis.", "Where Sc has a partly filled d or f shell, its levels are less sure, since r²SCAN misplaces such a shell.", "Each charge's spin was chosen in PBEsol, at a k-point that splits degenerate levels, so a higher one may be the true one. Only its likeliest places were calculated, so a lower one may have been missed. Only the nearest neighbours are listed, so longer bonds may be left out.", "The remaining notes are on the crystal's structure and ground state.", "r²SCAN puts Cu's and Ag's filled d levels too high, so such a compound's gap is typically 0.6 to 1.1 eV too narrow, and can close."], "caution": "Some of these results are doubtful; see the notes after them.", "values": {"host_band_gap_eV": 1.89, "stable_charges": [3, 2, 1, 0], "further_charges_may_be_stable": true, "transition_levels": [{"charges": "+3/+2", "above_valence_band_eV": 1.01, "below_conduction_band_eV": 0.88}, {"charges": "+2/+1", "above_valence_band_eV": 1.68, "below_conduction_band_eV": 0.21}, {"charges": "+1/0", "above_valence_band_eV": null, "below_conduction_band_eV": null}], "formation_energy_with_fermi_level_at_valence_band_top_eV": {"+3": 0.02, "+2": 1.04, "+1": 2.72, "0": null}, "formation_energy_with_fermi_level_in_mid_gap_eV": 2.86, "growth_for_these_energies": {"favours_the_defect": "most", "chemical_potentials_from_elements_at_0_K_eV": {"Sc": -4.05}, "in_equilibrium_with": ["elemental Cu", "solid Sc₂S₃ from the Materials Project"]}, "opposite_growth": {"chemical_potentials_from_elements_at_0_K_eV": {"Sc": -5.06}, "in_equilibrium_with": ["solid Cu₂ScS₄ from our own calculations"], "adds_to_formation_energy_eV": 1.01}, "unpaired_electrons": {"+3": 0, "+2": 1, "+1": 0}, "capture_of_a_carrier": {"charge_before": 2, "captures": "hole", "zero_phonon_line_eV": 1.02, "relaxation_energy_eV": 0.28, "mean_phonon_energy_meV": 33, "huang_rhys_factor": 8.3, "classical_barrier_to_nonradiative_capture_eV": 0.49, "emission_peak_if_radiative_eV": 0.74, "emission_width_at_300_K_eV": 0.3}}, "structure": {"cell": {"a": 3.735, "c": 5.997}, "sites": [["Cu", "1a", 0, 0, 0], ["Sc", "1b", "1/3", "2/3", 0.3989], ["S", "1a", 0, 0, 0.6232], ["S", "1c", "2/3", "1/3", 0.1401]], "relaxed_in": "r²SCAN", "starting_structure": "a measured one from the Crystallography Open Database"}, "ground_state": {"method": "r²SCAN", "program": "our DFT code", "energy_above_hull_meV_per_atom": 0, "magnetic_order": "none"}, "notes_on_the_results": {"notes": ["Aligned by the mean electrostatic potential, HSE06's valence-band top lies 0.55 eV below r²SCAN's, and its conduction-band bottom 0.23 eV above r²SCAN's, whose gap is 1.11 eV with the supercell's settings. Unless it is said below, a deep level stays put while those edges move, so its depth changes by that edge's shift.", "The level (+1/0) isn't settled: at a charge of 0, its electron might trap itself in so polar a crystal, and no distortion that would trap it was calculated. It isn't known whether the defect can turn negative.", "At a charge of +3, it has 6 S at 2.47 to 2.76 Å and 3 Cu at 2.64 to 2.93 Å, and one Cu atom has moved 1.5 Å off its site. At a charge of +2, with one unpaired electron and 63% of the atoms' spin on two Sc, it has 6 S at 2.52 to 2.74 Å, 3 Cu at 2.66 to 2.97 Å and 1 Sc at 3.04 Å, and one Cu atom has moved 1.5 Å off its site. At a charge of +1, it has 6 S at 2.59 to 2.65 Å, 3 Cu at 2.63 Å and 1 Sc at 2.97 Å.", "From its element at 0 K, whatever else that would form, it costs 4.05 eV less.", "At a charge of +2 the defect can capture a hole from the valence-band top, which frees 1.02 eV. The atoms then move, by 1.6 amu^½ Å in mass-weighted distance, and give 0.28 eV to phonons, so the emission peaks at 0.74 eV. Of that relaxation, 0.12 eV is the correction for the cell's size, mostly for the ions' polarisation beyond it. The motion and its forces are only those within the cell. By the forces that set off that motion, the phonons' mean energy is 33 meV, and so the Huang–Rhys factor is 8.3. That makes the band 0.23 eV wide at half its height in the cold, and 0.30 eV at 300 K. The two states' parabolas cross 0.49 eV up, which is the classical barrier to capture without light. Any error in HSE06's gap passes into these energies. Stiff modes rule the phonons' mean energy, so the Huang–Rhys factor is a lower bound. In our tests in GaN, this method's emission peaks were 0.15 to 0.9 eV too low.", "These further numbers aren't settled. With a calculated band mass of 0.79 free-electron masses, a hydrogen-like model would bind the electron at a charge of 0 by roughly 0.035 eV.", "These numbers aren't settled, and are only for information. With the Fermi level at the valence-band top, the formation energy came out at 4.58 eV or less at a charge of 0. A bound isn't a run's energy, but that of the next charge with a weakly bound carrier added."]}, "run_times": {"this_property": ["Our DFT code, r²SCAN single point (4 atoms, 144 k-points): 5 s on 4 vCPUs (AMD EPYC).", "Our DFT code, HSE06 single point with band energies (4 atoms, 243 k-points, bands at 2 k-points): 26 s on 16 vCPUs (AMD EPYC).", "Our DFT code, r²SCAN single point with band energies (4 atoms, 288 k-points, bands at 4 k-points): 6 s on 4 vCPUs (AMD EPYC).", "Our DFT code, r²SCAN DFPT Γ-point phonons, permittivity and Born charges with their ground state (4 atoms, 243 k-points, further k-points of its own for the field's response): 38 s on 4 vCPUs (AMD EPYC).", "pydefect, finite-size charge corrections, 15 runs: 2 to 3 s each on 4 vCPUs, summing to 36 s.", "Its runs, timed or not, include those on the perfect crystal, and any on an element, but not those behind its hull of competing phases."]}}